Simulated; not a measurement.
{"series": "Knocking Ti, kicked with any ligands of its own, off bare TiN(100), along the normal, after a modification (N replaced by O)", "what_changes": "the coverage, and with it the site", "about": "These values are gathered from the members' own records, and the series may have further members that aren't given here. A pair of members is compared in the methods that have both. The methods disagree on it if two put it in opposite orders, each by more than any stated margin, and it's otherwise too close to tell if one is within that margin. Signs are counted likewise. A percentage is null where the mean size is within the margin. Agreement between methods doesn't show that they're right.", "quantities": [{"quantity": "the least kick that takes it off, in eV", "methods_and_checks": ["Molecular dynamics in r²SCAN in VASP, on few k-points, with each threshold found to within 3%. Where surfaces are compared, each has one site, chosen for its few bonds to the host, and beside a foreign atom if any is. It needn't be the easiest site. A group's atoms all get the same velocity, and the threshold for a recoil of just one of them could be quite different. A sample was searched again in other functionals. Three thresholds in r²SCAN were checked against electron-beam damage. A threshold's largest part is the energy to free an atom, which was checked by 24 elements' cohesive energies, without zero-point or spin–orbit terms. In r²SCAN those are a mean of 0.36 eV (6%) off, and the differences between elements 0.51 eV (25%), of which 94% have the right sign. The three thresholds meet the marks that were set beforehand, and those differences miss theirs, of 20%. Neither check has a surface of this sort, so it's unchecked."], "members": [{"member": "none: Ti from atom 48, with 5 bonds to N", "r²SCAN": 9.03}, {"member": "1 in the cell, or 1.4 per nm²: Ti from atom 50, with 5 bonds to N and O", "r²SCAN": 8.62}, {"member": "2 in the cell, or 2.8 per nm²: Ti from atom 48, with 5 bonds to N and O", "r²SCAN": 8.01}, {"member": "4 in the cell, or 5.6 per nm²: Ti from atom 40, with 5 bonds to N and O", "r²SCAN": 7.63}, {"member": "6 in the cell, or 8.4 per nm²: Ti from atom 40, with 5 bonds to N and O", "r²SCAN": 6.6}, {"member": "8 in the cell, or 11.2 per nm²: Ti from atom 49, with 5 bonds to O", "r²SCAN": 5.8}]}, {"quantity": "the frozen removal energy, in eV", "methods_and_checks": ["In VASP, on few k-points. The energy to take the kicked atoms far away with every atom frozen, theirs and the slab's, as single points on the r²SCAN structure. The slab and the free atoms are each neutral, and each the lowest that a few starting spins led to. The other methods start from r²SCAN's electronic states, and only rVV10 has long-range dispersion. Nothing relaxes, so it's more than a desorption energy. It can't be measured."], "members": [{"member": "none: Ti from atom 48, with 5 bonds to N", "r²SCAN": 9.31, "r²SCAN+rVV10": 9.62, "PBEsol": 10.83, "RPBE": 8.89}, {"member": "1 in the cell, or 1.4 per nm²: Ti from atom 50, with 5 bonds to N and O", "r²SCAN": 8.79, "r²SCAN+rVV10": 9.1, "PBEsol": 10.27, "RPBE": 8.35}, {"member": "2 in the cell, or 2.8 per nm²: Ti from atom 48, with 5 bonds to N and O", "r²SCAN": 8.21, "r²SCAN+rVV10": 8.52, "PBEsol": 9.69, "RPBE": 7.76}, {"member": "4 in the cell, or 5.6 per nm²: Ti from atom 40, with 5 bonds to N and O", "r²SCAN": 7.81, "r²SCAN+rVV10": 8.13, "PBEsol": 9.33, "RPBE": 7.4}, {"member": "6 in the cell, or 8.4 per nm²: Ti from atom 40, with 5 bonds to N and O", "r²SCAN": 6.93, "r²SCAN+rVV10": 7.26, "PBEsol": 8.44, "RPBE": 6.5}, {"member": "8 in the cell, or 11.2 per nm²: Ti from atom 49, with 5 bonds to O", "r²SCAN": 6.02, "r²SCAN+rVV10": 6.34, "PBEsol": 7.37, "RPBE": 5.48}], "agreement": {"margin": 0.1, "all methods": {"on_each_member's_sign": {"agree": 6, "disagree": 0}, "on_each_pair's_order": {"agree": 15, "disagree": 0}}, "r²SCAN+rVV10 against r²SCAN": {"on_each_member's_sign": {"agree": 6, "disagree": 0}, "on_each_pair's_order": {"agree": 15, "disagree": 0}, "mean_difference": 0.317, "mean_absolute_difference_as_percent_of_the_mean_size": 4.0, "mean_absolute_difference_in_changes_between_members_as_percent_of_their_mean_size": 0.6}, "PBEsol against r²SCAN": {"on_each_member's_sign": {"agree": 6, "disagree": 0}, "on_each_pair's_order": {"agree": 15, "disagree": 0}, "mean_difference": 1.48, "mean_absolute_difference_as_percent_of_the_mean_size": 18.8, "mean_absolute_difference_in_changes_between_members_as_percent_of_their_mean_size": 4.5}, "RPBE against r²SCAN": {"on_each_member's_sign": {"agree": 6, "disagree": 0}, "on_each_pair's_order": {"agree": 15, "disagree": 0}, "mean_difference": -0.448, "mean_absolute_difference_as_percent_of_the_mean_size": 5.7, "mean_absolute_difference_in_changes_between_members_as_percent_of_their_mean_size": 3.3}}}]}